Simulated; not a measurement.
{"subject": "A step of wet etching: the Si–C bond of SiF₃–CH₂F, attacked in water by OH⁻, with 3 further water molecules", "context": "The cluster is a free molecule that stands for one site of a low-k film, as made or after a plasma, with no lattice to hold it. The etchant is met in TMAH, KOH and ammonia baths. Clusters and etchants are crossed systematically, so this needn't be a workable etch, and one step's rate isn't a film's etch rate.", "cluster_smiles": "F[Si:1](F)(F)[CH2:2]F", "etchant_smiles": "[OH-:3]", "numbered_atoms": "1 is the centre, 2 leaves it, and 3 or an atom like it attacks. Protons on N, O, S and halogens are free to move, so the names are of the starting forms.", "total_charge": -1, "method": {"search": "A learned potential (OrbMol-v2), with a correction for the solvent that we fitted to DFT, searched at random for the complexes, intermediates and saddles, with protons passing directly or by way of the other molecules. It kept only paths on which the named etchant breaks the named bond, though a water may bind the centre too, and which leave the cluster's other bonds whole. So an attack by another of the molecules, on another bond or on a capping group may be faster. Most of that search ran on a quicker network that we taught to copy the potential, which then refined the lowest. All structures are closed shells, so no path by way of radicals, or of the solid's own electrons and holes, was searched.", "structures_and_vibrations": "B3LYP-D4 in PySCF, in a C-PCM continuum of water with SMD's radii (but at least 2 Å for metals), then converged the lowest candidates, followed each saddle downhill to both its ends by relaxations in short steps, and gave the vibrations, by differences of its forces. Its basis is def2-SVP on H to F, and def2-TZVP on heavier atoms without the main groups' f functions, with diffuse functions on N, chalcogens and halogens. Every structure, vibration and energy here is from DFT or beyond. ", "energies": "Final energies are single points by PySCF, in the def2-TZVPD basis with density fitting, in SMD's continuum of water at 25 °C, with SMD18's radii for Br and I and at least 2 Å for each metal. Elements past Kr have def2's scalar-relativistic core potentials, and there is no other relativity, no spin–orbit coupling and no counterpoise correction. The second continuum is C-PCM, with 1.2 times the van der Waals radii (1.32 Å for H, and at least 2.4 Å for metals) and no surface tensions. The values in a vacuum are on the same structures. There most ions with two or more negative charges don't bind their last electrons, which only the basis holds in. CCSD(T) is a composite estimate of its basis limit in a vacuum, with ωB97M-V's solvation energy added: Hartree–Fock in quadruple zeta, MP2's correlation extrapolated from triple and quadruple zeta (both by PySCF), and Psi4's DLPNO-CCSD(T) less its local MP2 in triple zeta, with its normal cut-offs, but for a tight one on pairs and looser ones on triples. The bases are jun-cc-pV(n+d)Z for H, B to F and Al to Cl, cc-pwCVnZ for the d block, and aug-cc-pwCVnZ less its highest diffuse shell for the heavier p block, with core potentials from Cu on. The d block's outer cores and the heavier p block's d shells are correlated, and other cores are frozen. On 14 small reactions of ours, the local approximation was 0.014 eV (0.6% of their mean size) from canonical CCSD(T) on average, and at most 0.04 eV (3%), and bound every complex a little too weakly.", "charges_and_bond_orders": "Charges, Wiberg's bond orders (both in intrinsic atomic orbitals) and frontier levels are ωB97M-V's in SMD. Atoms are numbered by their lines in that point's own structure, and angles are in degrees.", "free_energies": "A free energy adds to each method's energy the zero-point and thermal terms of a rigid rotor and harmonic oscillator, with Grimme's free-rotor entropy for soft modes, at 1 mol/L. Each state is the lowest arrangement that was found for it, with no symmetry number or entropy of conformers, so values are for one bond. Changes of conformer and of hydrogen bonds, the moves of protons away from an intermediate's centre or within the reactants' and products' complexes, and a metal's uptake of water are all taken to be fast.", "barriers_and_rates": "The barrier is the largest rise in free energy along the path, from the separate reactants, their complex, or any intermediate that is reached before that rise's top. B3LYP-D4, with estimated thermal terms, judges which minima off the path are so reached. But where such a minimum seemed deep enough to raise the barrier, and its way in lay within about 30 kJ/mol of that top, ωB97M-V at 25 °C settles it for all methods. Every method's barrier is along the path that is lowest by ωB97M-V, which needn't be its own lowest. Rates are Eyring's, with no tunnelling or recrossing. The continuum is that of pure water at 25 °C at every temperature, which is a rough stand-in for a hot or concentrated bath, and its own entropy is counted in the energy. Bringing molecules together costs a gas's entropy here, so a barrier from the separate reactants probably grows too fast with temperature, by roughly 15 kJ/mol in 100 K, and these rates give no reliable activation energy."}, "known_errors": "These calculations missed their check against measurements, in every method. On 31 measured rates of molecules in water, ωB97M-V's barriers are 13 kJ/mol (17%) off on average, which is over a hundredfold in rate. It orders 49 of 53 clearly different pairs of molecules' rates rightly, but its differences are about as far off as the measured ones are large. Against 19 etch rates of Si, Ge and their compounds, each taken as one site's barrier, it's 27 kJ/mol (30%) off, and orders only 16 of 21 clear pairs rightly, so it doesn't predict selectivities. Its 22 activation energies are 30 kJ/mol (51%) too low on average. No molecule tested an oxidation, fluoride's attack on Si, or any bond of Si or Ge but Si–O, and nothing tested HfO₂, ZrO₂, a low-k film or any III–V compound but AlN. Water's own path also runs in such a bath, so a barrier above water's doesn't mean that this etchant slows the step. In our own tests, three new searches in place of the one, with an earlier and less thorough way of following them up, moved 102 barriers by 4 kJ/mol (6%) on average, 13 of them by over 10, and by at most 26. Converging and vibrating the structures again in a triple-zeta basis on every atom moved 21 smaller cases' barriers by 1.2 kJ/mol (1.4%) on average, and by at most 4. The forces leave out the grid's response. Adding it, on a finer grid, moved 34 structures' free energies by 0.3 kJ/mol on average (0.4% of a typical barrier), and by at most 3.", "separate_reactants": {"about": "The zero of every level is the cluster alone at 1 mol/L, and the etchant together with its waters at 1 mol/L, each in the continuum.", "cluster": {"centre": "Si3", "centre's_charge": 2.04, "centre's_neighbours": [{"atoms": "Si3–C2", "group": "CH₂(F), which leaves", "length_ang": 1.857, "bond_order": 0.8, "charge": -0.39}, {"atoms": "Si3–F4", "group": "F", "length_ang": 1.59, "bond_order": 0.67, "charge": -0.57, "hydrogen_bonds_accepted": 0, "angle_from_the_leaving_atom": 112}, {"atoms": "Si3–F5", "group": "F", "length_ang": 1.589, "bond_order": 0.66, "charge": -0.57, "hydrogen_bonds_accepted": 0, "angle_from_the_leaving_atom": 111}, {"atoms": "Si3–F6", "group": "F", "length_ang": 1.59, "bond_order": 0.67, "charge": -0.57, "hydrogen_bonds_accepted": 0, "angle_from_the_leaving_atom": 112}], "highest_filled_eV": -11.935, "lowest_empty_eV": 0.818}, "etchant_with_its_waters": {"molecules": "OH⁻ + 3 H₂O", "highest_filled_eV": -9.85}}, "mechanism": "associative: the centre takes a new group, and the bond breaks afterwards", "lowest_path_found": [{"point": "the reactants' complex", "molecules": "SiCH₂F₄ + OH⁻ + 3 H₂O", "free_energy_at_25_C_kJ_per_mol": {"ωB97M-V": 28.4, "PBE0-D3(BJ)": 30.8, "r²SCAN-D4": 25.3, "LC-ωPBE-D3(BJ)": 31.7, "CCSD(T)": 30.5, "ωB97M-V in C-PCM": 34.4}, "energy_without_thermal_terms_by_ωB97M-V_kJ_per_mol": -21.1, "centre": "Si2", "centre's_charge": 2.02, "centre's_neighbours": [{"atoms": "Si2–C5", "group": "CH₂(F), which leaves", "length_ang": 1.856, "bond_order": 0.8, "charge": -0.39}, {"atoms": "Si2–F1", "group": "F", "length_ang": 1.593, "bond_order": 0.67, "charge": -0.57, "hydrogen_bonds_accepted": 0, "angle_from_the_leaving_atom": 111}, {"atoms": "Si2–F3", "group": "F", "length_ang": 1.589, "bond_order": 0.66, "charge": -0.56, "hydrogen_bonds_accepted": 0, "angle_from_the_leaving_atom": 112}, {"atoms": "Si2–F4", "group": "F", "length_ang": 1.589, "bond_order": 0.67, "charge": -0.56, "hydrogen_bonds_accepted": 0, "angle_from_the_leaving_atom": 113}], "imaginary_modes_counted_as_real_per_cm": ["20i"]}, {"point": "held point 1", "what": "No lower saddle was found for this part, in which Si2–O9 forms and H16 moves from O9 to O8. In its place this is the structure relaxed with Si2–O9 held apart, from which DFT falls to the bonded side when it's let go.", "force_left_on_that_bond_eV_per_ang": 0.06, "free_energy_at_25_C_kJ_per_mol": {"ωB97M-V": 32.7, "PBE0-D3(BJ)": 35.6, "r²SCAN-D4": 30.3, "LC-ωPBE-D3(BJ)": 37.5, "CCSD(T)": 34.6, "ωB97M-V in C-PCM": 37.0}, "energy_without_thermal_terms_by_ωB97M-V_kJ_per_mol": -22.3, "centre": "Si2", "centre's_charge": 2.02, "centre's_neighbours": [{"atoms": "Si2–C5", "group": "CH₂(F), which leaves", "length_ang": 1.856, "bond_order": 0.8, "charge": -0.39}, {"atoms": "Si2–F1", "group": "F", "length_ang": 1.594, "bond_order": 0.66, "charge": -0.57, "hydrogen_bonds_accepted": 0, "angle_from_the_leaving_atom": 110}, {"atoms": "Si2–F3", "group": "F", "length_ang": 1.591, "bond_order": 0.66, "charge": -0.56, "hydrogen_bonds_accepted": 0, "angle_from_the_leaving_atom": 114}, {"atoms": "Si2–F4", "group": "F", "length_ang": 1.589, "bond_order": 0.66, "charge": -0.56, "hydrogen_bonds_accepted": 0, "angle_from_the_leaving_atom": 112}, {"atoms": "Si2–O9", "group": "OH₂", "length_ang": 3.368, "bond_order": 0, "charge": -0.88, "hydrogen_bonds_accepted": 0, "angle_from_the_leaving_atom": 76}]}, {"point": "intermediate 1", "what": "an adduct", "molecules": "SiCH₃OF₄⁻ + 3 H₂O", "free_energy_at_25_C_kJ_per_mol": {"ωB97M-V": -83.8, "PBE0-D3(BJ)": -73.2, "r²SCAN-D4": -79.4, "LC-ωPBE-D3(BJ)": -78.1, "CCSD(T)": -79.8, "ωB97M-V in C-PCM": -83.9}, "energy_without_thermal_terms_by_ωB97M-V_kJ_per_mol": -161.2, "centre": "Si2", "centre's_charge": 1.91, "centre's_neighbours": [{"atoms": "Si2–C5", "group": "CH₂(F), which leaves", "length_ang": 1.896, "bond_order": 0.72, "charge": -0.4}, {"atoms": "Si2–F1", "group": "F", "length_ang": 1.71, "bond_order": 0.48, "charge": -0.66, "hydrogen_bonds_accepted": 0, "angle_from_the_leaving_atom": 88}, {"atoms": "Si2–F3", "group": "F", "length_ang": 1.647, "bond_order": 0.6, "charge": -0.6, "hydrogen_bonds_accepted": 0, "angle_from_the_leaving_atom": 120}, {"atoms": "Si2–F4", "group": "F", "length_ang": 1.731, "bond_order": 0.48, "charge": -0.63, "hydrogen_bonds_accepted": 1, "angle_from_the_leaving_atom": 94}, {"atoms": "Si2–O9", "group": "OH", "length_ang": 1.68, "bond_order": 0.69, "charge": -0.89, "hydrogen_bonds_accepted": 1, "angle_from_the_leaving_atom": 122}]}, {"point": "saddle 1", "what": "Between the two ends of its descents, Si2–O9 forms, Si2–C5 breaks and H17 moves from O9 to C5.", "unstable_mode_per_cm": "1433i", "that_mode_mostly_changes": ["C5–H17", "O9–H17"], "free_energy_at_25_C_kJ_per_mol": {"ωB97M-V": 52.6, "PBE0-D3(BJ)": 60.3, "r²SCAN-D4": 44.3, "LC-ωPBE-D3(BJ)": 59.1, "CCSD(T)": 65.8, "ωB97M-V in C-PCM": 44.6}, "energy_without_thermal_terms_by_ωB97M-V_kJ_per_mol": -17.9, "centre": "Si2", "centre's_charge": 1.95, "centre's_neighbours": [{"atoms": "Si2–C5", "group": "CH₂(F), which leaves", "length_ang": 2.351, "bond_order": 0.28, "charge": -0.38}, {"atoms": "Si2–F1", "group": "F", "length_ang": 1.676, "bond_order": 0.53, "charge": -0.64, "hydrogen_bonds_accepted": 0, "angle_from_the_leaving_atom": 88}, {"atoms": "Si2–F3", "group": "F", "length_ang": 1.685, "bond_order": 0.52, "charge": -0.64, "hydrogen_bonds_accepted": 0, "angle_from_the_leaving_atom": 83}, {"atoms": "Si2–F4", "group": "F", "length_ang": 1.678, "bond_order": 0.54, "charge": -0.63, "hydrogen_bonds_accepted": 0, "angle_from_the_leaving_atom": 88}, {"atoms": "Si2–O7", "group": "OH", "length_ang": 1.704, "bond_order": 0.63, "charge": -0.89, "hydrogen_bonds_accepted": 1, "angle_from_the_leaving_atom": 173}, {"atoms": "Si2–O9", "group": "OH₂", "length_ang": 1.853, "bond_order": 0.43, "charge": -0.81, "hydrogen_bonds_accepted": 0, "angle_from_the_leaving_atom": 75}], "other_changing_bonds": [{"atoms": "C5–H17", "length_ang": 1.484, "bond_order": 0.33}, {"atoms": "O9–H17", "length_ang": 1.164, "bond_order": 0.45}]}, {"point": "the products' complex", "molecules": "SiH₂O₂F₃⁻ + CH₃F + 2 H₂O", "free_energy_at_25_C_kJ_per_mol": {"ωB97M-V": -185.3, "PBE0-D3(BJ)": -169.3, "r²SCAN-D4": -181.7, "LC-ωPBE-D3(BJ)": -177.6, "CCSD(T)": -186.8, "ωB97M-V in C-PCM": -192.2}, "energy_without_thermal_terms_by_ωB97M-V_kJ_per_mol": -260.5, "centre": "Si2", "centre's_charge": 2.0, "centre's_neighbours": [{"atoms": "Si2–C5", "group": "CH₃(F), which leaves", "length_ang": 4.332, "bond_order": 0, "charge": -0.11}, {"atoms": "Si2–F1", "group": "F", "length_ang": 1.645, "bond_order": 0.59, "charge": -0.61, "hydrogen_bonds_accepted": 0}, {"atoms": "Si2–F3", "group": "F", "length_ang": 1.692, "bond_order": 0.5, "charge": -0.66, "hydrogen_bonds_accepted": 0}, {"atoms": "Si2–F4", "group": "F", "length_ang": 1.716, "bond_order": 0.5, "charge": -0.66, "hydrogen_bonds_accepted": 0}, {"atoms": "Si2–O7", "group": "OH", "length_ang": 1.671, "bond_order": 0.69, "charge": -0.9, "hydrogen_bonds_accepted": 1}, {"atoms": "Si2–O8", "group": "OH", "length_ang": 1.68, "bond_order": 0.68, "charge": -0.89, "hydrogen_bonds_accepted": 1}], "imaginary_modes_counted_as_real_per_cm": ["38i"]}], "barrier": {"at_25_C_kJ_per_mol": {"ωB97M-V": 136.4, "PBE0-D3(BJ)": 133.4, "r²SCAN-D4": 123.8, "LC-ωPBE-D3(BJ)": 137.3, "CCSD(T)": 145.6, "ωB97M-V in C-PCM": 128.6}, "range_over_the_methods_kJ_per_mol": 21.8, "that_range_as_percent_of_ωB97M-V's_barrier": 16, "by_ωB97M-V_it_runs": "from intermediate 1 to saddle 1", "its_parts_by_ωB97M-V_kJ_per_mol": {"energy_in_a_vacuum": 166.2, "the_continuum": -22.8, "zero_point_energy": -11.6, "thermal_enthalpy": -3.4, "minus_T_times_entropy": 8.0}, "the_same_rise_by_the_structures'_B3LYP-D4_kJ_per_mol": 147.6}, "rates": [{"celsius": 25, "barrier_by_ωB97M-V_kJ_per_mol": 136.4, "log10_of_the_rate_per_second_with_1_mol_per_L_of_etchant": {"ωB97M-V": -11.1, "PBE0-D3(BJ)": -10.6, "r²SCAN-D4": -8.9, "LC-ωPBE-D3(BJ)": -11.3, "CCSD(T)": -12.7, "ωB97M-V in C-PCM": -9.7}, "log10_of_the_dilute_rate_constant_from_the_separate_reactants_by_ωB97M-V_L_per_mol_s": 3.6}, {"celsius": 80, "barrier_by_ωB97M-V_kJ_per_mol": 137.5, "log10_of_the_rate_per_second_with_1_mol_per_L_of_etchant": {"ωB97M-V": -7.5, "PBE0-D3(BJ)": -7.0, "r²SCAN-D4": -5.6, "LC-ωPBE-D3(BJ)": -7.6, "CCSD(T)": -8.8, "ωB97M-V in C-PCM": -6.3}}], "net_reaction": {"about": "That bond's reaction with the neutral reagent, between separate molecules in the continuum with no explicit water, each at 1 mol/L but for water, which is pure. Against eight measured equilibria, ωB97M-V's net reactions are 28 kJ/mol (109%) too favourable for the four in which HF replaces a borate's OH, and 6 (47%) off on average for the rest.", "smiles": "FC[Si](F)(F)F + O >> CF + O[Si](F)(F)F", "free_energy_at_25_C_kJ_per_mol": {"ωB97M-V": -121.6, "PBE0-D3(BJ)": -117.1, "r²SCAN-D4": -125.6, "LC-ωPBE-D3(BJ)": -118.1, "CCSD(T)": -125.6, "ωB97M-V in C-PCM": -129.6}, "energy_without_thermal_terms_by_ωB97M-V_kJ_per_mol": -111.0}, "other_saddles_or_held_points": {"about": "These are the structures' own B3LYP-D4 energies, with no thermal terms, above the reactants' complex. None is on the paths above.", "list": [{"between": ["intermediate 1", "an adduct"], "is_a_saddle": true, "energy_kJ_per_mol": -97.3, "changing_bonds_ang": ["Si–O 3.05"]}]}, "starts_in_the_search": 8044, "series": ["SiF₃ bound to an organic group, in which what changes is the group that leaves", "SiF₃–CH₂F with each etchant"], "structures_ang": {"the separate cluster": ["F 0.426 1.762 -0.706", "C 0.438 0.824 0.346", "Si -0.369 -0.744 -0.235", "F 0.369 -1.373 -1.496", "F -0.365 -1.844 0.913", "F -1.881 -0.520 -0.672", "H 1.484 0.644 0.645", "H -0.102 1.252 1.206"], "the reactants' complex": ["F -1.098 2.883 -1.600", "Si -0.567 1.557 -0.895", "F -1.754 0.503 -0.967", "F 0.616 1.029 -1.815", "C -0.025 1.894 0.848", "F 0.983 2.882 0.811", "O 0.485 -1.603 0.516", "O -0.224 -2.241 -1.919", "O -1.706 -0.985 1.802", "O 2.729 -0.281 0.323", "H 0.384 0.990 1.320", "H -0.862 2.270 1.458", "H 0.743 -2.458 0.891", "H 0.037 -1.982 -0.969", "H -1.101 -1.853 -2.048", "H -2.342 -0.732 1.118", "H -0.857 -1.218 1.291", "H 1.847 -0.787 0.387", "H 2.713 0.131 -0.552"], "held point 1": ["F 3.351 0.746 1.189", "Si 1.937 0.012 1.234", "F 1.989 -1.055 0.054", "F 1.889 -0.778 2.611", "C 0.561 1.249 1.089", "F 0.758 2.020 -0.078", "O 0.443 -0.461 -2.583", "O -1.595 -0.740 -0.972", "O -0.863 -1.859 1.263", "O -2.270 1.789 -0.937", "H -0.419 0.757 1.022", "H 0.562 1.927 1.957", "H 1.213 -0.719 -2.057", "H -0.349 -0.590 -1.957", "H -2.277 -1.267 -1.411", "H -1.153 -1.449 0.376", "H -0.335 -2.632 1.017", "H -2.024 0.803 -0.949", "H -1.419 2.247 -0.869"], "intermediate 1": ["F -0.861 1.778 -1.960", "Si -1.148 1.233 -0.364", "F -2.415 2.279 -0.252", "F -1.484 0.734 1.258", "C -1.418 -0.498 -1.088", "F -1.519 -1.562 -0.144", "O 2.376 0.089 -0.866", "O 1.292 -2.014 0.588", "O 0.376 1.782 0.082", "O 0.492 -0.492 2.823", "H -0.584 -0.758 -1.757", "H -2.343 -0.521 -1.688", "H 2.301 -0.003 -1.828", "H 1.685 -1.312 0.016", "H 0.372 -2.090 0.282", "H 1.709 0.771 -0.622", "H 0.571 1.687 1.026", "H 0.860 -1.053 2.104", "H -0.263 -0.050 2.390"], "saddle 1": ["F 1.290 -0.371 -0.416", "Si 0.421 -0.337 1.016", "F -0.373 -0.034 2.471", "F 1.721 -1.003 1.841", "C 1.359 1.779 1.426", "F 2.323 2.225 0.462", "O -0.425 -1.768 0.641", "O -0.944 0.566 -2.459", "O -0.761 0.859 0.240", "O -1.238 -2.100 -1.924", "H 1.930 1.367 2.269", "H 0.867 2.694 1.807", "H -1.127 -1.988 1.270", "H -1.080 -0.414 -2.392", "H -1.777 0.915 -2.811", "H -0.781 0.835 -0.756", "H 0.120 1.492 0.661", "H -0.598 -2.680 -2.364", "H -0.928 -2.039 -0.982"], "the products' complex": ["F 2.574 -0.925 -0.247", "Si 1.180 -0.301 0.365", "F 2.002 1.125 0.760", "F 0.390 -1.774 -0.024", "C -0.850 -1.772 -3.168", "F -1.574 -0.840 -2.387", "O 0.177 0.568 -0.651", "O 0.838 -0.520 1.995", "O -0.347 1.633 3.255", "O -1.113 2.674 0.732", "H -1.287 -1.775 -4.175", "H 0.199 -1.450 -3.194", "H -0.479 0.035 -1.132", "H 0.331 -1.324 2.181", "H -0.945 -2.757 -2.692", "H 0.127 0.858 2.868", "H 0.344 2.157 3.688", "H -0.681 1.989 0.178", "H -0.885 2.400 1.647"]}, "run_times": ["search by a learned potential (OrbMol-v2) plus a model of solvation, 2 runs (11 to 19 atoms): 298 to 836 s each on 16 vCPUs (AMD EPYC).", "convergence of saddles, with the descents to their ends, by B3LYP-D4 in C-PCM water, in PySCF, 4 runs (19 atoms): 364 to 893 s each on 8 vCPUs (AMD EPYC, Intel Xeon).", "relaxation of the lowest candidates by B3LYP-D4 in C-PCM water, in PySCF, 3 runs (19 atoms): 197 to 297 s each on 8 vCPUs (AMD EPYC, Intel Xeon).", "vibrations by B3LYP-D4 in C-PCM water, in PySCF, 5 runs (19 atoms): 229 to 413 s each on 16 vCPUs (AMD EPYC, Intel Xeon).", "search by a learned potential (OrbMol-v2) plus a model of solvation, 4 runs (3 to 8 atoms): 10 to 93 s each on 4 vCPUs (AMD EPYC).", "relaxation of the lowest candidates by B3LYP-D4 in C-PCM water, in PySCF, 5 runs (3 to 11 atoms): 16 to 108 s each on 4 vCPUs (AMD EPYC, Intel Xeon).", "vibrations by B3LYP-D4 in C-PCM water, in PySCF, 5 runs (3 to 11 atoms): 7 to 101 s each on 4 vCPUs (AMD EPYC, Intel Xeon).", "def2-TZVPD single points in PySCF, in four functionals in SMD water, and in ωB97M-V also in C-PCM and a vacuum, 10 runs (3 to 19 atoms): 18 to 463 s each on 4 vCPUs (AMD EPYC, Intel Xeon)."]}